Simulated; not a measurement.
{"fragment": "AlCl4", "formula": "AlCl4", "face": "D0₂₃-ZrAl₃(110)", "about": "Part of a network of reactions for the thermal atomic layer deposition of ZrAl3 on itself. The slab was cut from the crystal at rev-vdW-DF2's lattice (a = 4.007, c = 17.296 Å), and is 8.6 Å thick, with its lowest 57% of atoms held and Al outermost. In rev-vdW-DF2 it had the lowest surface energy of 26 endings of 5 low-index faces that aren't polar, each in its smallest cell, at chemical potentials midway between those of the film's equilibria with its two neighbouring solids. In rev-vdW-DF2's tests of this slab with Cl, CO and an adatom, a finer k-mesh than the energies' moved an energy of adsorption by up to 0.03 eV (1.9%), a wider cell (where the site was the same) by 0.01 eV (0.7%), and more held layers by 0.05 eV (3.6%), where the percentages are of those energies' mean size. The film is taken to be this form of the crystal, though it may grow in another, or be amorphous.", "method": "Plane-wave PAW DFT. rev-vdW-DF2 made the structures and vibrations, from starts that learned potentials proposed, and r²SCAN+rVV10, optB88-vdW and RPBE are single points on those structures. optB88-vdW is close kin to rev-vdW-DF2, so their agreement shows little, and RPBE has no dispersion, so it binds large fragments too weakly. A star marks what is adsorbed. Each fragment is alone in its cell on a clean face, where a film that grows is crowded and rough. Energies are electronic, with no zero-point energy unless they say so. The slab is Al66Zr18, with its lowest 48 atoms held, in a cell of 1.47 nm² by 27.5 Å, with a dipole correction. Its k-mesh is 2×2 shifted for structures and 3×3 shifted for energies, which are extrapolated from a Gaussian smearing of 0.2 eV. Each energy had a search for lower electronic states. rev-vdW-DF2's also tested for a magnet, and the other methods have spin only where it found one. Free molecules and solids were relaxed in rev-vdW-DF2 too, in cells and meshes of their own, and each method has one cutoff for them and the slab. Atoms count as bonded within 1.22 times the sum of their covalent radii plus 0.1 Å, and hollows of different stacking aren't told apart. Wavenumbers are with the slab held still, so by the reduced mass the stretch of a bond to one of its atoms is too low, by up to about half where that atom is much the lighter.", "search": "The learned potential PET-MAD relaxed 112 starts, which were made by docking it at random sites. It then tried 96 changes to the lowest. Another learned potential relaxed 144 more starts. DFT relaxed 2 of the proposed structures.", "known_errors": ["Against 9 binding energies of H, O and small molecules on Ru, Rh and Ir, derived from measurements, the mean absolute error was 0.33 eV (29% of the mean size) in rev-vdW-DF2, 0.49 (43%) in r²SCAN+rVV10, 0.33 (29%) in optB88-vdW and 0.29 (25%) in RPBE. In rev-vdW-DF2, all of them were too strong. RPBE's error is mostly that of NH₃ and two alkanes, which it binds too weakly or not at all. In rev-vdW-DF2, 7 differences between them of over 0.2 eV (0.61 on average) were 25% off, and 100% had the right sign. So rev-vdW-DF2 missed our pass mark (0.2 eV and 25%, with differences under 50% off and 85% right in sign). Trends between faces are barely tested. No measured case had a halogen, a precursor or a large ligand, or was on Mo or a compound.", "In all 26 whole reactions that were checked against tabulated enthalpies (of metal halides, carbonyls and RuO₄), all four methods put the way from the gaseous precursor to the film too far uphill, by a mean 1.6 to 1.9 eV a molecule (47% to 57% of the mean size). Their spread doesn't show this error, and how it's shared among the steps is unknown.", "A random 75 early fragments were searched again, about three times as hard and from another seed. In rev-vdW-DF2 that found a state over 0.1 eV lower (3% of a mean formation energy) in 6 of them, by at most 0.8 eV. The larger ones among them had had about 50 to 65 starts on PET-MAD, where later ones have 112."], "first_starts_that_became_something_else_on_PET-MAD": {"AlCl3* + Cl*": 50, "AlCl2* + 2 Cl*": 1}, "formation_energy_eV": {"reaction": "Al(solid) + 4 HCl(g) → AlCl4* + 2 H2(g)", "rev-vdW-DF2": -6.63, "r²SCAN+rVV10": -6.88, "optB88-vdW": -6.94, "RPBE": -5.22, "range": "1.72 eV, 27% of their mean size (0.31 eV without RPBE)", "signs": "agree"}, "in_rev-vdW-DF2": {"bonded": "Al to 4 Al and 1 Zr; Cl to 1 Al (×4)", "bonds_to_the_slab_Å": {"Al1–Zr(s)": [2.87], "Al1–Al(s)": [2.94, 2.94, 3.01, 3.01], "Cl2–Al(s)": [2.33], "Cl3–Al(s)": [2.33], "Cl4–Al(s)": [2.37], "Cl5–Al(s)": [2.37]}, "own_bonds_Å": {"Al1–Cl2": 2.5, "Al1–Cl3": 2.5, "Al1–Cl4": 2.4, "Al1–Cl5": 2.4}, "bader_charge_e": -2.09, "bader_charges_e": {"Al1": 1.33, "Cl2": -0.85, "Cl3": -0.85, "Cl4": -0.86, "Cl5": -0.86}, "work_function_eV": {"clean": 4.21, "with_it": 4.67}, "d_band_centre_of_the_bonded_atoms_when_clean_eV": 1.24, "largest_move_of_a_slab_atom_Å": 0.15, "poses_and_their_eV_above_it_on_the_structures_mesh": [["Al to 4 Al and 1 Zr; Cl to 1 Al (×4)", 0.0], ["Cl to 1 Al (×2)", 0.54]], "structure_Å": "Al1 0.00 0.00 1.39; Cl2 -0.06 2.32 2.32; Cl3 -2.32 0.02 2.32; Cl4 2.28 -0.01 2.15; Cl5 0.04 -2.28 2.14; Zr(s) -0.10 0.10 -1.47; Al(s) -0.58 2.56 0.07; Al(s) -2.57 0.54 0.07; Al(s) 2.53 -0.41 -0.18; Al(s) 0.45 -2.52 -0.18"}, "run_times": ["a search for a fragment's poses with the learned potential PET-MAD (89 atoms): 526 s on 16 vCPUs (AMD EPYC).", "relaxations with a learned potential, and not DFT (89 atoms): 13 s on one shared H100.", "rev-vdW-DF2 relaxation of a slab, 3 runs (84 to 89 atoms): 34 to 76 s each on 16 vCPUs (AMD EPYC, Intel Xeon).", "rev-vdW-DF2 single point on a slab, with a search for lower electronic states, 3 runs (84 to 89 atoms): 20 to 343 s each on 16 vCPUs (AMD EPYC).", "r²SCAN+rVV10 single point on a slab, with a search for lower electronic states, 2 runs (84 to 89 atoms): 112 to 124 s each on 16 vCPUs (AMD EPYC).", "optB88-vdW single point on a slab, with a search for lower electronic states, 2 runs (84 to 89 atoms): 42 to 71 s each on 16 vCPUs (AMD EPYC).", "RPBE single point on a slab, with a search for lower electronic states, 2 runs (84 to 89 atoms): 30 to 39 s each on 16 vCPUs (AMD EPYC).", "rev-vdW-DF2 force constants of an adsorbate by finite differences in the DFT code (89 atoms): 278 s on 16 vCPUs (AMD EPYC)."]}